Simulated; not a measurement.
{"formula": "La6Cu6O17", "space_group": "C2/m", "property": "magnetic ground state among collinear orders", "method": {"name": "r²SCAN", "program": "dft", "known_error": "On oxides and halides that come out as metals without a U in our tests, it told rightly whether a magnet has a net moment or is an antiferromagnet in 25 of 44, and gave moments to 32 of 38 that have no magnetic order. Its competing phases and elements may have used one too. Put on one zero, their energies agreed within 0.13 meV per atom in nine of ten, but about one magnetic run in fifty ended in another state."}, "caution": "Some of these results are doubtful; see the notes after them.", "structure": {"cell": {"a": 6.731, "b": 11.681, "c": 10.493, "beta": 97.13}, "sites": [["La", "4i", 0.4564, 0, 0.7606], ["La", "8j", 0.048, 0.1666, 0.26], ["Cu", "2a", 0, 0, 0], ["Cu", "2c", 0, 0, 0.5], ["Cu", "4e", 0.25, 0.25, 0], ["Cu", "4h", 0, 0.3374, 0.5], ["O", "2d", 0, 0.5, 0.5], ["O", "4g", 0, 0.1667, 0], ["O", "4h", 0, 0.1684, 0.5], ["O", "4i", 0.113, 0, 0.6668], ["O", "4i", 0.1884, 0, 0.1418], ["O", "8j", 0.0973, 0.3375, 0.6693], ["O", "8j", 0.1972, 0.3305, 0.1416]], "relaxed_in": "r²SCAN", "starting_structure": "a calculated one from the Materials Project"}, "values": {"magnetic_order": "none", "kind_of_order_is_decided_in_this_method": true, "net_moment_μB_per_formula_unit": 0.0, "list_of_orders": [{"order": "spins opposed in 2/3 of the Cu2–Cu2 pairs at 6.74 Å (0.2 μB on Cu)", "energy_meV_per_magnetic_atom": -8.6}, {"order": "no moments", "energy_meV_per_magnetic_atom": 0}]}, "ground_state": {"method": "r²SCAN", "program": "dft", "energy_above_hull_meV_per_atom": 69}, "notes_on_the_results": {"notes": ["By their coarse meshes of k-points, the list's energies can be several meV off.", "Learned potentials relaxed some other structures of this formula and put them higher, and DFT didn't calculate them, so one may still be lower.", "This is the lowest state found from 14 collinear starts. The list's distances and energies, per magnetic atom, are from rougher runs with fewer k-points, on the structure relaxed from parallel spins. With the two compared states relaxed and with the full k-points, none of them lies lower. The atoms that count as magnetic here are 1/6 of the Cu.", "By the formula's charges, there are holes on its Cu or its anions, which r²SCAN may spread too far. So the real crystal may have moments or a gap, as most other salts with such holes do in our calculations."]}}